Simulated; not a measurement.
{"formula": "RbNpS3", "space_group": "Pm-3m", "property": "plasma frequency and Fermi velocity", "method": {"name": "r²SCAN+rVV10", "program": "The DFT code and BoltzTraP2 26.3.1", "known_error": "In our tests on 28 metals, its plasma frequencies missed the measured ones by 13% in the median and were mostly too high, most of all in the magnets Fe and FeSn, at 1.7 and 2.6 times the measured."}, "notes": ["BoltzTraP2 interpolated the bands from 168 irreducible k-points. The sums over the Fermi surface are at 300 K, without spin–orbit coupling. The plasma frequency is Drude's, unscreened. All electrons are taken to have one mean free path λ, which isn't calculated. Correlations that make electrons heavier are left out.", "In reality an actinide's 5f bands are much changed by spin–orbit coupling and by correlation, which are left out, so these figures are only a rough guide wherever those bands reach the Fermi level.", "These are the figures of the magnetic order that is given, and can change much with that order.", "The remaining notes are on the crystal's structure and ground state.", "A partly filled 5f shell has several states in r²SCAN, and a calculation can end in one that is up to 0.1 eV per atom above the lowest, with another gap and another ranking of the magnetic orders.", "The ground state's moments on neptunium are the spins alone, without the orbital moments that spin–orbit coupling brings. The real moments on neptunium, and their order, may be quite different, or they may vanish.", "r²SCAN puts the filled 5f levels of neptunium too high and the empty ones too low, which can close a gap, and then makes its magnetic order unreliable.", "r²SCAN+rVV10 can give a metal moments that are too large, or that the real one lacks, and can choose the wrong order."], "caution": "Some of these results are doubtful; see the notes after them.", "values": {"plasma_frequency_eV": 0.84, "rms_fermi_velocity_1e5_m_per_s": 1.66, "resistivity_times_mean_free_path_1e-16_ohm_m2": 145, "spin_polarisation_of_current_percent": 100}, "structure": {"cell": {"a": 5.187}, "sites": [["Rb", "1a", 0, 0, 0], ["Np", "1b", 0.5, 0.5, 0.5], ["S", "3c", 0, 0.5, 0.5]], "relaxed_in": "r²SCAN+rVV10", "starting_structure": "a calculated one from the Alexandria database"}, "ground_state": {"method": "r²SCAN+rVV10", "program": "dft", "energy_above_hull_meV_per_atom": null, "magnetic_order": "ferromagnetic", "kind_of_order_is_decided_in_this_method": null}, "notes_on_the_results": {"notes": ["The mean plasma frequency is 0.84 eV for the majority spin and 0.00 eV for the minority spin, which add in squares. In these sums the two spins have 0.28 and 0.00 states per eV and atom. With one relaxation time, the current's spin polarisation is 100%, in favour of the majority spin.", "In this method it has few carriers, whose number rests on a slight overlap of the bands, so these figures are only rough.", "The remaining notes are on the crystal's structure and ground state.", "The f electrons can settle in several states here, and a plain start needn't reach the lowest. So after a first relaxation and search of the magnetic orders, the DFT code searched for it, on coarse settings and with no symmetry imposed. The r²SCAN+rVV10 structure and order were then found again, starting from that search's orbitals. A lower state may still exist, as in a larger cell. The crystal isn't compared with competing phases, since their orbitals weren't searched in that way. The ground state wasn't run with spin–orbit coupling."]}, "run_times": {"this_property": ["r²SCAN+rVV10 single point with band energies, 5 runs (5 atoms, 686 k-points, spin-polarised): from 5.0 min (bands at 35 k-points) to 8.7 min (bands at 320 k-points) on 4 vCPUs (Intel Xeon), summing to 30 min.", "BoltzTraP2, band interpolation and Boltzmann transport, 3 runs (5 atoms): from 5 s (9 bands, 70 irreducible k-points) to 6 s (5 bands, 35 irreducible k-points) on 4 vCPUs (AMD EPYC), summing to 16 s.", "Together these used 2.0 vCPU-hours."]}}